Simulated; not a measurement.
{"formula": "Tl2VIBr5", "space_group": "Imm2", "property": "magnetic ordering temperature, exchange couplings and magnons", "method": {"name": "r²SCAN+U+rVV10 (U = 1 eV on V) fit to collinear orders' energies, with a classical Monte Carlo", "program": "The DFT code and UppASD 6.0.2", "known_error": "On oxides and fluorides with a U it was mostly too low, and came within a quarter of the measured ordering temperature for 7 of 9 in our first test but only 1 of 11 in a second, where it gave 0.1 to 2 times the measured one, and it was far too high for a ferromagnetic iodide."}, "notes": ["The couplings are from the energies of collinear orders, with the relaxed crystal held. 11 runs were made, in cells of up to 36 atoms. The k-meshes have 16 to 36 points.", "The magnons are from linear spin-wave theory without anisotropy.", "The Curie–Weiss temperature is much rougher than an ordering temperature, and can have the wrong sign where couplings compete.", "A coupling's neighbours are the number of such pairs that an atom of its first site has, on average.", "With the same couplings, quantum spins S would have mean-field and Curie–Weiss temperatures (S + 1)/S times as large as these classical ones.", "With a U the couplings and magnons may still be too strong. Classical spins order too low, which can hide that in the temperature.", "The values leave out spin–orbit coupling.", "The remaining notes are on the crystal's structure and ground state.", "In our tests on five chlorides and bromides, the gap in r²SCAN with a U was up to 1.5 eV too narrow.", "r²SCAN+U+rVV10 can choose the wrong magnetic order, or give one to a crystal that really has none.", "A U can give moments to a compound with one d electron that really has none, as it does the metal SrVO₃, and VO₂, whose ions really pair.", "With a U, an order of the d orbitals can distort a crystal far more than it really does."], "caution": "Some of these results are doubtful; see the notes after them.", "values": {"neel_temperature_K": 2.7, "mean_field_temperature_K": 3.8, "curie_weiss_temperature_K": -5.4, "model_keeps_the_order": true, "magnon_bandwidth_meV": 2.4, "fastest_magnon_speed_km_per_s": 1.9, "slowest_magnon_speed_km_per_s": 0.9, "mean_spins_with_what_they_induce_μB": {"V": 1.0}, "chief_couplings": [{"pair": "V–V", "distance_Å": 7.15, "neighbours": 2, "spins": "parallel", "J_meV": -0.08}, {"pair": "V–V", "distance_Å": 7.15, "neighbours": 2, "spins": "parallel", "J_meV": -0.03}, {"pair": "V–V", "distance_Å": 7.38, "neighbours": 8, "spins": "opposed", "J_meV": -0.15}]}, "structure": {"cell": {"a": 7.151, "b": 7.158, "c": 10.757}, "sites": [["Tl", "2a", 0, 0, 0], ["Tl", "2a", 0, 0, 0.4796], ["V", "2b", 0, 0.5, 0.2359], ["I", "2b", 0, 0.5, 0.4906], ["Br", "2b", 0, 0.5, 0.0027], ["Br", "8e", 0.2421, 0.2564, 0.2414]], "relaxed_in": "r²SCAN+U+rVV10 (U = 1 eV on V)", "starting_structure": "a calculated one from the Alexandria database"}, "ground_state": {"method": "r²SCAN+U+rVV10", "program": "dft", "energy_above_hull_meV_per_atom": 66, "magnetic_order": "antiferromagnetic"}, "notes_on_the_results": {"notes": ["They are fitted to E = −Σ J e·e over pairs of unit vectors, so a positive J favours parallel spins. There are 3 couplings, out to 7.4 Å, which take in those of longer bonds. The fit misses the energies by 0.02 meV per spin, where those energies span 1.2 meV per spin. So large a misfit could hide weak couplings that matter, so the results are rough.", "All of one atom's couplings add up to: V +0.98 meV. In such a sum each counts as positive where it favours this order. In the model, parallel spins lie 1.2 meV per spin above this order, with the structure held.", "In the model this order is stable against every small turn, so no spiral, canting or other order lies lower.", "The remaining notes are on the crystal's structure and ground state.", "The crystal's relaxation began in space group I4mm with 9 atoms in the primitive cell, and didn't keep that symmetry.", "The spins lie 7.2 Å or more apart and hardly couple, so they would be paramagnetic at all but the lowest temperatures."]}, "run_times": {"this_property": ["r²SCAN+U+rVV10 single point, 11 runs (spin-polarised): from 19 s (18 atoms, 36 k-points) to 75 s (36 atoms, 16 k-points) on 16 vCPUs (Intel Xeon), summing to 8.1 min.", "UppASD, classical Heisenberg Monte Carlo temperature scan with the model's ground state and spin waves (2 spins and 12 couplings per cell, supercells of some thousands of spins): 17 s on 16 vCPUs (Intel Xeon).", "Together these used 2.2 vCPU-hours."]}}